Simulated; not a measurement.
{"formula": "Ba2NpPuO6", "space_group": "C2/m", "property": "relaxed structure and formation energy", "method": {"name": "r²SCAN+U (U = 1 eV on Np and 1 eV on Pu)", "program": "dft", "known_error": "On 18 oxides and halides of Np and Pu in our tests, each left out of the fit of its elements' energies, it missed measured formation enthalpies by 0.04 eV per atom on average, but, partly against estimated enthalpies, it put some halides 0.05 to 0.27 too low."}, "notes": ["A learned potential took the relaxation's first steps, and DFT finished it. No distortion of lower symmetry was looked for, except any that an order of spins or orbitals brings, so the crystal may be unstable against one.", "The values with spin–orbit coupling rest on a further run, with no atom moved and the spins started along c. All the others leave it out.", "The hull is built from a list of measured and predicted phases of these elements, in the same method. Most of those were relaxed by a learned potential and then loosely by DFT, which in a few left the potential's cell as it was.", "The energies of the metals with a U, and of O₂, F₂ and Cl₂, each have a shift that is fitted to measured formation enthalpies.", "The density takes Pu's mass number as 244.", "A label such as O1 counts that element's sites, in the structure's order.", "The formation energy is relative to bcc Ba, Np's fitted energy, Pu's fitted energy and O₂'s fitted energy.", "The moments on neptunium and plutonium are the spins alone, without the orbital moment, which opposes the spin and is usually as large or larger. The real moments on neptunium and plutonium, and their order, may be quite different, or they may vanish.", "Neptunium and plutonium have no stable isotopes, so this crystal is radioactive.", "Its gap is called direct or indirect in the zone of the magnetic cell, which is twice as large as the crystal's primitive cell and folds its bands.", "The formation energy isn't corrected for spin–orbit coupling.", "In our tests on NpO₂ and PuO₂, the gap in r²SCAN+U was 0.9 to 1.4 eV too narrow (against the measured gaps in McCleskey et al., J. Appl. Phys. 113, 013515, 2013).", "r²SCAN+U can choose the wrong magnetic order, or give one to a crystal that really has none."], "caution": "Some of these results are doubtful; see the notes after them.", "structure": {"cell": {"a": 10.746, "b": 6.198, "c": 6.266, "beta": 125.4}, "sites": [["Ba", "4i", 0.2512, 0, 0.7614], ["Np", "2a", 0, 0, 0], ["Pu", "2d", 0, 0.5, 0.5], ["O", "4i", 0.2501, 0, 0.3302], ["O", "8j", 0.0463, 0.2514, 0.7966]], "relaxed_in": "r²SCAN+U (U = 1 eV on Np and 1 eV on Pu)", "before_relaxation": {"source": "a calculated one from the Alexandria database", "space_group": "Fm-3m", "cell": {"a": 8.846}, "sites": [["Ba", "8c", 0.25, 0.25, 0.25], ["Np", "4a", 0, 0, 0], ["Pu", "4b", 0.5, 0.5, 0.5], ["O", "24e", 0.2466, 0, 0]]}}, "values": {"formation_energy_eV_per_atom": -3.412, "energy_above_hull_meV_per_atom": 1, "band_gap_eV": 1.48, "gap_is_direct": true, "least_direct_gap_eV": 1.48, "density_g_per_cm3": 8.31, "volume_Å3_per_atom": 17.01, "magnetic_order": "antiferromagnetic", "kind_of_order_is_decided_in_this_method": true, "net_moment_μB_per_formula_unit": 0.0, "band_gap_with_spin_orbit_eV": 1.5, "dimensions_of_bonding": 3, "is_polar": false, "nearest_neighbours_Å": {"Np–O": 2.24, "Pu–O": 2.24, "Ba–O": 2.7}, "neighbours": {"Ba": "11 O (5 at 2.70 to 2.81 and 6 at 3.15 to 3.45 Å) [1 more O at 3.57 Å]", "Np": "6 O (4 at 2.24 and 2 at 2.25 Å) [NpO₆ octahedron]", "Pu": "6 O at 2.24 Å [PuO₆ octahedron]", "O1": "1 Pu at 2.24 Å, 1 Np at 2.25 Å and 3 Ba (1 at 2.70 and 2 at 3.15 Å)", "O2": "1 Pu at 2.24 Å, 1 Np at 2.24 Å and 4 Ba (2 at 2.79 to 2.81 and 2 at 3.42 to 3.45 Å)"}, "shortest_distances_of_other_pairs_Å": {"Ba–Np": 3.77, "Ba–Pu": 3.77}, "lowest_mixture_of_other_formulas": [{"formula": "BaNpO3", "space_group": "Pnma", "share_of_atoms": 0.5, "formation_energy_eV_per_atom": -3.444, "structure_is_by_analogy": true}, {"formula": "BaPuO3", "space_group": "Pnma", "share_of_atoms": 0.5, "formation_energy_eV_per_atom": -3.381, "structure_is_from": "the Materials Project"}], "energy_above_that_mixture_meV_per_atom": 1}, "notes_on_the_results": {"notes": ["The crystal's relaxation began in space group Fm-3m with 10 atoms in the primitive cell, and didn't keep that symmetry.", "Through its 11 O, Ba shares faces with 4 Ba, 3 Np and 3 Pu, edges with 2 Ba, 1 Np and 1 Pu, and corners with 10 Ba. Through its 6 O, Np shares faces with 6 Ba, edges with 2 Ba, and corners with 6 Pu. Through its 6 O, Pu shares faces with 6 Ba, edges with 2 Ba, and corners with 6 Np.", "Another structure of this formula, one built by analogy with a form of Ba₂PaPuO₆, in space group Fm-3m, lies 42 meV per atom above the crystal.", "Occupations of the f shells' natural orbitals, out of 1 for each spin, with U = 1 eV on Np and 1 eV on Pu: Np, majority 0.99 × 3, 0.14 × 2, 0.13, 0.00 and minority 0.11, 0.10 × 2, 0.04 × 2, 0.03, 0.00; Pu, majority 0.99 × 4, 0.17 × 2, 0.11 and minority 0.12 × 2, 0.11, 0.05, 0.04 × 2, 0.00. These 5f orbitals are found without spin–orbit coupling, which would mix them, so the real states are combinations of them.", "The electrons with a U may settle in several states, and this is the lowest that a search found in this cell. The orbitals with a U have less symmetry than the starting structure, and the atoms were free to follow. An order of f orbitals can distort a crystal far more here than it really does."]}, "run_times": {"relaxation_and_ground_state": ["The learned potential PET-OMat, first guess at the structure, which DFT may not use (10 atoms): 10 s on 4 vCPUs (Intel Xeon).", "r²SCAN+U single point, 16 runs (spin-polarised): from 19 s (10 atoms, 4×4×4 k-mesh) to 2.1 min (20 atoms, 30 k-points, light settings) on 4 vCPUs, summing to 15 min.", "r²SCAN+U single point, 5 runs (spin-polarised): from 23 s (20 atoms, 32 k-points, light settings) to 56 s (20 atoms, 108 k-points) on 16 vCPUs, summing to 3.4 min.", "r²SCAN+U search for the lowest filling of the orbitals, 3 runs (spin-polarised, light settings): from 44 s (20 atoms, 8 k-points) to 3.8 min (10 atoms, 16 k-points) on 4 vCPUs, summing to 5.4 min.", "r²SCAN+U relaxation, 2 runs (10 atoms, spin-polarised): 4.4 min (5×5×5 k-mesh, 9 steps) and 12 min (4×4×4 k-mesh, 18 steps) on 4 vCPUs (Intel Xeon).", "r²SCAN+U relaxation (10 atoms, 5×5×5 k-mesh, spin-polarised, 4 steps): 28 s on 16 vCPUs (Intel Xeon).", "r²SCAN+U single point with band energies, 3 runs (20 atoms, spin-polarised): from 32 s (24 k-points, bands at 12 k-points) to 91 s (108 k-points, bands at 50 k-points) on 16 vCPUs, summing to 3.5 min.", "r²SCAN+U+SOC single point with band energies (20 atoms, 24 k-points, bands at 12 k-points): 4.1 min on 16 vCPUs (Intel Xeon).", "Together these used 5.5 vCPU-hours."]}}